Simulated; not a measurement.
{"property": "capture of carriers at a defect's level", "host": "diamond", "formula": "C", "space_group": "Fd-3m", "defect": "Ge on a site of C next to N on a site of C", "symbol": "Ge_C–N_C", "level": "(+1/0)", "series": ["Capture at the levels of Ge_C–N_C in diamond", "Capture at the (+1/0) level of Ge_C in diamond, alone and with a neighbouring defect", "Capture at the (+1/0) level of N_C in diamond, alone and with a neighbouring defect"], "method": "Every value is calculated by DFT, and not measured, in our plane-wave PAW DFT code. Each is under its method's name: the screened hybrid HSE06; DD-r²SCAN, which is r²SCAN with a share of 1/ε∞ = 0.173 of unscreened exact exchange; the middle-range hybrid HISS; or plain r²SCAN, whose gap is too narrow. The cell has 216 sites, on r²SCAN's lattice, with a shifted 2×2×2 k-mesh and smooth cutoffs centred on 480 eV (HSE06 and HISS) and 510 eV (DD-r²SCAN and r²SCAN). Each charge's start came from a search of many sites, shapes and spins in r²SCAN and HSE06, on an earlier build. HSE06 relaxed those starts. To find two states that a downhill path joins, one charge's structure is then given the other charge and relaxed. Each method relaxed both states at those spins, and followed each along the line through the minima, with closed shells kept unpolarised. Lower electronic states were searched for at both minima's structures, and not at the other points. The points take a looser SCF tolerance than the default, which moved a test's energy by under 0.2 meV. Where the carrier leaves its orbital on the defect, the difference of the two curves is extended as a straight line. Levels have Kumagai and Oba's correction (Phys. Rev. B 89, 195205), and count from that method's own band edges. Cross-sections follow Alkauskas, Yan and Van de Walle (Phys. Rev. B 90, 075202), on each method's anharmonic curves. All take HSE06's electron–phonon coupling with the bands within 26 meV of the edge, uncorrected for the cell's charge, and a point charge's Sommerfeld factor at HSE06's harmonic mean mass. That analysis is by our own code. There is no spin–orbit coupling, dispersion term, vibrational entropy or narrowing of the gap by vibrations.", "lab_check": {"result": "This kind missed most of the marks that were set before it was compared with measurements. Only its levels passed. The figures are HSE06's, mostly for Si, Ge and GaN, and no gate oxide or silicon nitride was checked.", "levels": "Passed in HSE06 and DD-r²SCAN, and missed in the other two. 55 of 57 were found, and missed by 0.13 eV on average (10% of the gap), and by up to 0.67. DD-r²SCAN's missed by 0.13, HISS's by 0.18 and r²SCAN's by 0.28. Differences within a host missed by 0.14 eV, which is 90% of their mean size, though those over 0.2 eV had the right sign in 93% of pairs. The only three in oxides (Ga₂O₃ and ZnO) were all about 0.4 eV too shallow (34 to 71% of their depth). HSE06's gaps of GaN and AlN are 8% too narrow, and the other hybrids' 5 to 16% too wide. Oxides' gaps may be further off.", "relaxation_energies": "Missed. 20 were too large by 0.17 eV on average (53% of the measured mean), as an offset and not a factor, and the other hybrids' were larger still. In GaN about 0.07 eV of that comes from how the measured ones are defined. Changes within a host were good to 28%, and those over 0.1 eV had the right sign in 96% of pairs. Ten phonon energies were 37% too low, largely as they leave out the ions beyond the cell.", "light": "Missed. All 16 energies were too low, by 0.45 eV on average (17%; DD-r²SCAN's missed by 12% and HISS's by 11%) and by up to 1.3 in ZnO, though changes over 0.2 eV within a host all had the right sign. Ten widths in GaN were within 11% on average, but their order was unreliable.", "cross_sections": "Missed badly. 30 of 44 got a value. The 16 that release under three times their relaxation energy were off by a median factor of 10, and by up to 10⁵. The other 14 were off by a median factor of about 6,000, and by up to 10¹⁰ or more, nearly all too low, as were all 7 at attractive centres.", "barriers": "Missed. The cross-sections' own had a value for only 11, which missed by 0.02 eV on average, or as much as their size. Of the 16 classical barriers on the curves, 8 were under 0.1 eV, and the rest were 0.12 to 2.3 eV. So a high barrier or a small cross-section here doesn't show that the real capture is slow."}, "known_error": "A random sample, of 69 levels of 25 defects, was repeated in HSE06 in a cell about twice as large, at one k-point. In gaps over 2 eV the levels moved by 0.3% of the gap on average, the relaxation energies by 1.5% of their mean and the barriers by 5% of theirs. In narrower gaps those were 1.3%, 7% and 27%, the last mostly in a few cases. Cross-sections typically moved under twofold, but at worst by over 10⁵ (in Ge). By the later, fuller set of those repeats, about one in nine distances between the minima, and one in seven Huang–Rhys factors, moved by 10% or more. Searching 26 crossings in all coordinates changed their barriers by about 20% of their mean, and lowered 5 by over 0.1 eV. In a small cell, VASP's HSE06 repeated 172 sums of the two relaxation energies to 0.3% of their mean in the wider gaps, and to 0.5% in the narrower. In one more it ended in another electronic state, and was 55% higher. A barrier that rests on an extended curve is rough. Searching 61 defects again, with three times the random moves, found a lower state at 7 of their 183 stable charges (4%).", "definitions": "Q is the mass-weighted distance along the straight line from the higher charge's minimum (x = 0) to the lower's (x = 1). A charge's relaxation energy is its energy at the other's structure above its own minimum. Its phonon energy is from the cell's curvature along Q about that minimum, and its Huang–Rhys factor counts the phonons in its relaxation. A barrier on the curves is the least classical energy at which the two states meet, with the carrier at its band's edge. Tunnelling or a crossing off the line can make a real activation energy far lower, and a repulsive centre's field adds to it. Marcus's is (released − λ)²/4λ, for the mean relaxation energy λ, where the two are within twofold. A capture is inverted if it releases more than the final charge's relaxation energy. Light's energies are vertical ones, between the level and that band's edge. They're given where they lie in the gap and both charges keep the carrier on the defect, and don't show that it glows. A width is at half height, for a Gaussian. It takes one vibration along the line for all those in the cell, and so is narrower than they would give wherever soft and stiff ones both take part. A cross-section is for direct capture by many phonons alone, into one final structure, and is the coefficient over √(3kT/m), with the density-of-states mass. It leaves out capture through excited or hydrogen-like states, other vibrations, Auger capture and light, so a real one can be far larger. The carrier is taken to be in its band, though many oxides trap holes by themselves. A host's atom between the sites, with an empty site beside it, has sometimes just swung aside by about 1 Å, with its bonds whole. A small v is a vacancy.", "notes_with_values_in_HSE06_unless_they_name_another_method": ["Some of these results are doubtful; see the notes after them."], "band_gap_eV": {"HSE06": 5.3, "DD-r²SCAN": 5.59, "HISS": 6.02, "r²SCAN": 4.36}, "level_above_valence_band_eV": {"HSE06": 3.61, "DD-r²SCAN": 3.58, "HISS": 3.94, "r²SCAN": 2.94}, "distance_between_the_minima_u½Å": {"HSE06": 1.62, "DD-r²SCAN": 1.62, "HISS": 1.67, "r²SCAN": 1.58}, "longest_move_of_an_atom_Å": {"HSE06": 0.26, "DD-r²SCAN": 0.27, "HISS": 0.27, "r²SCAN": 0.26}, "states": [{"charge": 1, "net_spin_μB": 0, "structure_in_HSE06": "One Ge lies on a 4-fold site of C, with 3 C at 1.76 Å and 1 N at 1.79 Å. One N lies on a 4-fold site of C, with 3 C at 1.52 Å and 1 Ge at 1.79 Å. Those two atoms are 1.79 Å apart.", "relaxation_energy_eV": {"HSE06": 1.57, "DD-r²SCAN": 1.56, "HISS": 1.74, "r²SCAN": 1.41}, "phonon_energy_meV": {"HSE06": 99, "DD-r²SCAN": 99, "HISS": 103, "r²SCAN": 96}, "Huang_Rhys_factor": {"HSE06": 16.0, "DD-r²SCAN": 16.0, "HISS": 17.0, "r²SCAN": 15.0}}, {"charge": 0, "net_spin_μB": 1, "structure_in_HSE06": "One Ge lies on a 4-fold site of C, with 1 N at 1.73 Å and 3 C at 1.77 to 1.79 Å. One N lies 0.34 Å from a 4-fold site of C, with 2 C at 1.43 Å and 1 Ge at 1.73 Å. Those two atoms are 1.73 Å apart.", "relaxation_energy_eV": {"HSE06": 1.22, "DD-r²SCAN": 1.37, "HISS": 1.62, "r²SCAN": 1.08}, "phonon_energy_meV": {"HSE06": 79, "DD-r²SCAN": 81, "HISS": 81, "r²SCAN": 79}, "Huang_Rhys_factor": {"HSE06": 15.0, "DD-r²SCAN": 17.0, "HISS": 20.0, "r²SCAN": 14.0}}], "electron_capture": {"reaction": "Ge_C–N_C(+1) + e⁻ → Ge_C–N_C(0)", "centre": "attractive", "energy_released_eV": {"HSE06": 1.69, "DD-r²SCAN": 2.01, "HISS": 2.08, "r²SCAN": 1.41}, "barrier_rests_on_an_extended_curve_in": "HSE06 and HISS", "barrier_on_the_curves_eV": {"HSE06": 0.0, "DD-r²SCAN": "not found, as the level stops moving", "HISS": 0.0, "r²SCAN": "not found, as the level stops moving"}, "Marcus's_barrier_eV": {"HSE06": 0.02, "DD-r²SCAN": 0.05, "HISS": 0.02, "r²SCAN": 0.01}, "emitted_light_eV": {"HSE06": 0.47, "DD-r²SCAN": 0.63, "HISS": 0.46, "r²SCAN": 0.34}, "absorbed_light_that_frees_the_carrier_eV": {"HSE06": 3.26, "DD-r²SCAN": 3.57, "HISS": 3.83, "r²SCAN": 2.83}, "doubts_on_the_cross_section": "A value over 8.8e-14 cm² passes what s-wave scattering allows at 300 K, so it only shows that the capture is very fast.", "direct_multiphonon_cross_section_at_300_K_cm²": {"HSE06": 1.8e-13, "HISS": 2.1e-13}, "its_range_among_the_hybrids_in_decades": 0.1, "in_HSE06": {"coupling_eV_per_u½Å": 0.075, "coupling_taken_at": "Ge_C–N_C(0)", "Sommerfeld_factor_at_300_K": 17.0, "coefficient_at_300_K_cm³_per_s": 3.1e-06, "cross_section_cm²": {"150 K": 3.8e-13, "450 K": 1.2e-13}, "its_activation_energy_near_300_K_eV": -0.03}}, "hole_capture": {"reaction": "Ge_C–N_C(0) + h⁺ → Ge_C–N_C(+1)", "centre": "neutral", "energy_released_eV": {"HSE06": 3.61, "DD-r²SCAN": 3.58, "HISS": 3.94, "r²SCAN": 2.94}, "barrier_on_the_curves_eV": {"HSE06": "not found, as the level stops moving", "DD-r²SCAN": "not found, as the level stops moving", "HISS": "not found, as the level stops moving", "r²SCAN": "over 2.5"}, "Marcus's_barrier_eV": {"HSE06": 0.88, "DD-r²SCAN": 0.76, "HISS": 0.75, "r²SCAN": 0.58}, "emitted_light_eV": {"HSE06": 2.03, "DD-r²SCAN": 2.02, "HISS": 2.19, "r²SCAN": 1.53}, "its_width_at_0_K_eV": {"HSE06": 0.57, "DD-r²SCAN": 0.56, "HISS": 0.59, "r²SCAN": 0.54}, "absorbed_light_that_frees_the_carrier_eV": {"HSE06": 4.82, "DD-r²SCAN": 4.95, "HISS": 5.56, "r²SCAN": 4.02}, "direct_multiphonon_cross_section_at_300_K_cm²": {"r²SCAN": 4.1e-24}, "in_HSE06": {"coupling_eV_per_u½Å": 0.087, "coupling_taken_at": "Ge_C–N_C(0)", "Sommerfeld_factor_at_300_K": 1.0}}, "agreement_between_methods": {"the_level_lies": {"in the gap's upper half": "HSE06, DD-r²SCAN, HISS and r²SCAN"}, "the_electron's_capture_is": {"inverted": "HSE06, DD-r²SCAN, HISS and r²SCAN"}, "the_hole's_capture_is": {"inverted": "HSE06, DD-r²SCAN, HISS and r²SCAN"}, "range_of_λ_among_the_hybrids_as_percent_of_its_mean": 19}, "atoms_in_HSE06": {"orbital_that_takes_the_carrier": "By Löwdin's projections at x = 0.5 and one k-point, which can make like atoms differ, it has 44% on C3 (mostly p) and 24% on N1 (mostly p), and 6% on the half of the atoms that is furthest from the defect.", "bonds_and_near_distances_that_change_most_Å_from_+1_to_0": ["C3–N1 1.518 → 2.019", "C1–N1 1.518 → 1.425", "C2–N1 1.517 → 1.425", "C8–C3 1.560 → 1.485", "C7–C3 1.560 → 1.485", "Ge1–N1 1.791 → 1.728"], "columns": "atom | place at x = 0, in Å from the defect's middle | move to x = 1, in Å | moments at x = 0 and 1, in μB", "nearest_atoms": ["Ge1 | -0.52 0.52 -0.52 | 0.04 -0.03 0.04 | 0.00 0.01", "N1 | 0.52 -0.52 0.52 | -0.12 -0.21 -0.12 | 0.00 0.18", "C1 | 1.32 -1.32 -0.49 | -0.04 -0.06 -0.02 | 0.00 0.01", "C2 | -0.49 -1.32 1.32 | -0.02 -0.06 -0.04 | 0.00 0.01", "C3 | 1.32 0.49 1.32 | 0.10 0.20 0.10 | 0.00 0.45", "C4 | -1.52 -0.54 -1.52 | 0.00 0.01 0.00 | 0.00 0.00", "C5 | -1.52 1.52 0.54 | 0.02 0.00 0.00 | 0.00 0.00", "C6 | 0.54 1.52 -1.52 | 0.00 0.00 0.02 | 0.00 0.00", "C7 | 2.18 1.39 0.38 | 0.02 0.05 0.02 | 0.00 0.03", "C8 | 0.38 1.39 2.18 | 0.02 0.05 0.02 | 0.00 0.03"]}, "curves_in_HSE06": {"columns": "x | Q in u½Å | the cell's energy in eV above its own minimum, of Ge_C–N_C(+1) | of Ge_C–N_C(0). Brackets mark a point that the curve leaves out, as one charge's electrons are changing their state there or before it, and a dash one that wasn't obtained.", "points": ["-0.69 | -1.12 | 2.664 | (3.783)", "-0.54 | -0.88 | 1.452 | (2.642)", "-0.39 | -0.63 | 0.639 | (1.865)", "-0.25 | -0.40 | 0.231 | (1.477)", "0.00 | 0.00 | 0.000 | (1.218)", "0.25 | 0.41 | 0.155 | (1.003)", "0.50 | 0.81 | 0.520 | 0.506", "0.75 | 1.22 | 1.006 | 0.127", "1.00 | 1.62 | 1.571 | 0.000", "1.26 | 2.05 | 2.238 | 0.129", "1.57 | 2.55 | 3.131 | 0.581", "1.90 | 3.08 | 4.240 | 1.383", "2.25 | 3.66 | 5.650 | 2.587"]}, "host_crystal": {"primitive_cell_Å": ["0.0000 1.7799 -1.7799", "-1.7799 -1.7799 0.0000", "0.0000 1.7799 1.7799"], "supercell_matrix": [[-3, 0, 3], [-3, 0, -3], [-3, -6, -3]], "nearest_image_Å": 10.7, "means_over_directions_in_r²SCAN": {"optical_permittivity": 5.78, "static_permittivity": 5.78}, "masses_of_one_band_and_valley_in_HSE06": {"electron": {"density_of_states": 0.48, "harmonic_mean": 0.37}, "hole": {"density_of_states": 0.61, "harmonic_mean": 0.33}}}, "notes_on_the_results": {"notes_with_values_in_HSE06_unless_they_name_another_method": ["In HSE06, DD-r²SCAN and HISS the level stops moving along the line before it reaches the valence band. An excited state, which an extended curve may follow, or other motions could still take it there, so this doesn't show that holes are captured slowly.", "In HSE06, DD-r²SCAN and HISS the carrier changes its orbital on the defect between the minima. The curves keep to one orbital, so barriers beyond that change are less sure.", "In DD-r²SCAN and r²SCAN the level stops moving along the line before it reaches the conduction band. An excited state, which an extended curve may follow, or other motions could still take it there, so this doesn't show that electrons are captured slowly.", "In r²SCAN the carrier moves to other atoms on the way to the conduction band, and the curves follow it. Its first orbital might still reach the band.", "In r²SCAN the bound on the hole's barrier holds only on this straight line. Two parabolas with the mean relaxation energy would cross at under half that height, so a bent path may be far lower."]}, "run_times": ["HSE06 relaxation and search for lower electronic states in our DFT code, 3 runs (216 atoms): 25 to 31 s each on one H100.", "HSE06 in our DFT code: both charges' relaxations, the points of both curves, and the searches for lower electronic states (216 atoms): 309 s on one H100.", "HSE06 relaxation of the perfect supercell, and band edges in the primitive cell, in our DFT code (216 atoms): 11 s on one H200.", "HSE06 electron–phonon couplings with the band edges in our DFT code (216 atoms): 141 s on one H100.", "DD-r²SCAN in our DFT code: both charges' relaxations, the points of both curves, and the searches for lower electronic states (216 atoms): 324 s on one H100.", "DD-r²SCAN relaxation of the perfect supercell, and band edges in the primitive cell, in our DFT code (216 atoms): 16 s on one H200.", "HISS in our DFT code: both charges' relaxations, the points of both curves, and the searches for lower electronic states (216 atoms): 263 s on one H100.", "HISS relaxation of the perfect supercell, and band edges in the primitive cell, in our DFT code (216 atoms): 32 s on one H200.", "r²SCAN in our DFT code: both charges' relaxations, the points of both curves, and the searches for lower electronic states (216 atoms): 1,287 s on 32 vCPUs (Intel Xeon 6975P-C).", "r²SCAN relaxation of the perfect supercell, and band edges in the primitive cell, in our DFT code (216 atoms): 22 s on 32 vCPUs (AMD EPYC)."]}